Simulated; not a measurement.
{"material": "amorphous Ga₀.₈Mg₀.₂O₁.₄ on Si", "family": "amorphous insulators on silicon, germanium and other cubic channels", "design": {"channel": "Si", "host": "Ga", "guest": "Mg", "share": 0.2, "nitrogen": 0}, "what": "one cell of amorphous Ga₀.₈Mg₀.₂O₁.₄", "formula": "Ga40Mg10O70", "method": "Quenched from the melt with the learned potential PET-MAD, which also gave the vibrations, and relaxed with its cell in r²SCAN (our DFT code). The gap with vibrations is from one snapshot, so its difference from the gap at rest is noisy. A gap is at Γ. It passes over one filled level for every 20 anions, and up to as many empty ones that are spread over fewer than ten atoms. The optical permittivity is from r²SCAN in VASP.", "check_against_measurements": {"summary": "This method failed its check, against internal photoemission from one group on 12 channels and photoemission from seven groups on silicon. Between channels, a change in the insulator's conduction edge over the channel's valence edge was 0.68 eV off (root mean square), where 0.5 was allowed and predicting no change gives 0.70. A change of insulator was 0.69 eV off for electrons, against 0.64, and 0.87 for holes, against 0.92. Without silica, both were about twice as far off as predicting no change. Against internal photoemission, the conduction edges of insulators other than silica lay 0.5 eV too low on silicon, on average, and 0.5 eV too high on germanium. Barriers for holes were 0.7 eV too high on average, and Al₂O₃'s and HfO₂'s on silicon 0.9 to 2.3 eV too high. Nine of the alloy channels weren't compared, SiGe among them. The channel's gap, which the barrier for electrons subtracts, is unchecked, as are the density, the permittivity and the bonds.", "properties": {}}, "caveats": ["By our own rule, a cell is partly crystallised if its cations' strongest Bragg peak is over half a perfect crystal's. Glassy ones have 0.15 to 0.4 of it, and some lie between.", "The hybrid's gaps of these glasses can miss those of real films by about 2 eV either way. Silica's is 9.9 eV against a measured 8.9 (Afanas'ev and Stesmans, 2000)."], "quench_ps": 14.1, "partly_crystallised": false, "density_g_cm3": 4.573, "optical_permittivity_zz": 3.232, "gap_ev": {"r2scan": 2.809, "hse06": 3.954, "dielectric_dependent_pbe0": 5.284, "dielectric_dependent_pbe0_with_vibrations": 5.061}, "cations": {"Ga": {"anions_around": 4.375, "median_bond_angstrom": 1.876}, "Mg": {"anions_around": 5.1, "median_bond_angstrom": 2.055}}, "largest_force_left_ev_angstrom": 0.044, "structure_from_learned_potential": {"lattice_angstrom": [[11.459, 0.0, 0.0], [0.0, 11.459, 0.0], [0.0, 0.0, 11.459]], "sites_fractional": [["O", 0.6775, 0.314, 0.4187], ["O", 0.4827, 0.565, 0.2689], ["O", 0.1682, 0.074, 0.6564], ["O", 0.1466, 0.4513, 0.921], ["O", 0.4827, 0.0824, 0.89], ["O", 0.4962, 0.5739, 0.7752], ["O", 0.3679, 0.106, 0.0823], ["Ga", 0.3361, 0.3177, 0.422], ["Mg", 0.9147, 0.9008, 0.7495], ["Mg", 0.6227, 0.8896, 0.2167], ["O", 0.8198, 0.1276, 0.5081], ["O", 0.4219, 0.9682, 0.5047], ["O", 0.2988, 0.4083, 0.1249], ["O", 0.5793, 0.0324, 0.3192], ["Ga", 0.1309, 0.9272, 0.2628], ["O", 0.5388, 0.3438, 0.7738], ["Ga", 0.881, 0.0516, 0.2179], ["Ga", 0.3487, 0.5514, 0.1778], ["Mg", 0.3624, 0.2532, 0.1839], ["Mg", 0.2803, 0.5802, 0.8924], ["O", 0.5357, 0.2486, 0.1404], ["Ga", 0.4237, 0.0468, 0.3666], ["Ga", 0.8333, 0.2657, 0.4111], ["Ga", 0.1194, 0.8074, 0.5438], ["Ga", 0.8082, 0.7518, 0.9085], ["Mg", 0.0089, 0.6209, 0.8634], ["Ga", 0.3872, 0.8217, 0.5653], ["O", 0.5043, 0.4384, 0.5516], ["O", 0.9208, 0.0734, 0.7483], ["Ga", 0.1848, 0.3602, 0.7945], ["Ga", 0.3386, 0.9533, 0.1315], ["Ga", 0.8174, 0.6474, 0.6649], ["O", 0.6847, 0.1693, 0.9218], ["O", 0.09, 0.4404, 0.454], ["Mg", 0.7444, 0.5644, 0.0311], ["Mg", 0.6077, 0.2196, 0.2909], ["Ga", 0.3039, 0.161, 0.6645], ["O", 0.9514, 0.5425, 0.7033], ["O", 0.0502, 0.9179, 0.8575], ["O", 0.0009, 0.9072, 0.5969], ["Ga", 0.0706, 0.0354, 0.5237], ["O", 0.0963, 0.6652, 0.4809], ["Ga", 0.6473, 0.6052, 0.2567], ["O", 0.7776, 0.1525, 0.2923], ["O", 0.9176, 0.3136, 0.9809], ["Ga", 0.4313, 0.443, 0.6944], ["O", 0.4419, 0.2126, 0.3637], ["O", 0.2697, 0.2821, 0.5631], ["O", 0.8059, 0.2863, 0.7442], ["Ga", 0.6751, 0.4348, 0.5231], ["Ga", 0.7812, 0.2976, 0.9104], ["O", 0.661, 0.0845, 0.6992], ["Ga", 0.9031, 0.3955, 0.6794], ["Ga", 0.0815, 0.2254, 0.2873], ["O", 0.0514, 0.1832, 0.4608], ["O", 0.8917, 0.0704, 0.0576], ["O", 0.8916, 0.6519, 0.9971], ["O", 0.8653, 0.3947, 0.5194], ["Ga", 0.4364, 0.9303, 0.8453], ["O", 0.2923, 0.2394, 0.8047], ["O", 0.3314, 0.4818, 0.425], ["Ga", 0.0617, 0.6505, 0.2145], ["Ga", 0.7291, 0.0239, 0.405], ["O", 0.6451, 0.0026, 0.0828], ["O", 0.1583, 0.6964, 0.9088], ["O", 0.2318, 0.2707, 0.3098], ["O", 0.8985, 0.7373, 0.7725], ["Ga", 0.6354, 0.4876, 0.8063], ["Ga", 0.4761, 0.5609, 0.4369], ["O", 0.9406, 0.3183, 0.2942], ["O", 0.9372, 0.5971, 0.3128], ["O", 0.1034, 0.2556, 0.1223], ["O", 0.0242, 0.8013, 0.2467], ["O", 0.299, 0.9937, 0.2817], ["Ga", 0.5408, 0.1235, 0.0465], ["O", 0.1166, 0.1496, 0.9144], ["O", 0.7806, 0.905, 0.8781], ["Ga", 0.5557, 0.9958, 0.6062], ["O", 0.4619, 0.8545, 0.1455], ["Ga", 0.0752, 0.0603, 0.7907], ["O", 0.4563, 0.1254, 0.6601], ["O", 0.3758, 0.6239, 0.0363], ["Ga", 0.5706, 0.7223, 0.7743], ["O", 0.6351, 0.6807, 0.1062], ["O", 0.1908, 0.8958, 0.1025], ["O", 0.059, 0.3219, 0.694], ["Mg", 0.2885, 0.1231, 0.9318], ["O", 0.1422, 0.926, 0.428], ["Ga", 0.1657, 0.8498, 0.9417], ["O", 0.4859, 0.8731, 0.6995], ["O", 0.669, 0.9199, 0.5146], ["Ga", 0.1916, 0.557, 0.4141], ["O", 0.7018, 0.4304, 0.9363], ["Ga", 0.1091, 0.3114, 0.541], ["O", 0.2169, 0.6156, 0.2612], ["O", 0.6456, 0.5655, 0.4284], ["O", 0.6868, 0.6495, 0.869], ["O", 0.8163, 0.93, 0.2996], ["O", 0.6718, 0.7297, 0.6518], ["O", 0.0362, 0.5067, 0.1373], ["O", 0.2512, 0.7902, 0.6286], ["Ga", 0.1442, 0.4046, 0.0751], ["Ga", 0.5585, 0.1833, 0.782], ["Ga", 0.4951, 0.7294, 0.0495], ["Ga", 0.8063, 0.1421, 0.6671], ["O", 0.8381, 0.6908, 0.5075], ["Ga", 0.0018, 0.1866, 0.0176], ["O", 0.7527, 0.4951, 0.1904], ["O", 0.6833, 0.7544, 0.3222], ["Mg", 0.87, 0.7646, 0.3411], ["O", 0.2852, 0.4777, 0.7422], ["O", 0.5054, 0.799, 0.9038], ["Mg", 0.9563, 0.5565, 0.4825], ["Ga", 0.7571, 0.028, 0.9718], ["Ga", 0.9036, 0.4617, 0.2276], ["O", 0.2887, 0.9505, 0.8942], ["O", 0.7249, 0.4971, 0.669], ["Ga", 0.6632, 0.7424, 0.488], ["O", 0.0386, 0.0672, 0.2522], ["O", 0.4817, 0.7148, 0.4929]]}, "structure_after_r2scan": {"lattice_angstrom": [[11.442, 0.135, -0.113], [0.135, 11.357, -0.092], [-0.113, -0.092, 11.606]], "sites_fractional": [["O", 0.6769, 0.3144, 0.4182], ["O", 0.4819, 0.564, 0.269], ["O", 0.1678, 0.0741, 0.6571], ["O", 0.1431, 0.452, 0.921], ["O", 0.4822, 0.0842, 0.8947], ["O", 0.4982, 0.5768, 0.7716], ["O", 0.3636, 0.1053, 0.0851], ["Ga", 0.3361, 0.3144, 0.426], ["Mg", 0.9158, 0.9025, 0.7454], ["Mg", 0.6244, 0.8842, 0.2115], ["O", 0.8172, 0.1261, 0.5078], ["O", 0.423, 0.9719, 0.5051], ["O", 0.2946, 0.4072, 0.1242], ["O", 0.5797, 0.0277, 0.3166], ["Ga", 0.132, 0.9257, 0.2649], ["O", 0.5418, 0.3446, 0.7732], ["Ga", 0.8797, 0.0484, 0.2191], ["Ga", 0.3478, 0.5505, 0.1768], ["Mg", 0.3573, 0.2532, 0.1875], ["Mg", 0.2805, 0.5778, 0.8957], ["O", 0.5307, 0.2479, 0.1446], ["Ga", 0.4254, 0.043, 0.3657], ["Ga", 0.8339, 0.2631, 0.4105], ["Ga", 0.1224, 0.8084, 0.5422], ["Ga", 0.8097, 0.7566, 0.9044], ["Mg", 0.0108, 0.6212, 0.8625], ["Ga", 0.3884, 0.8259, 0.5639], ["O", 0.5061, 0.4414, 0.5537], ["O", 0.9231, 0.0752, 0.7435], ["Ga", 0.184, 0.3626, 0.7936], ["Ga", 0.3339, 0.9528, 0.1309], ["Ga", 0.818, 0.6492, 0.6634], ["O", 0.6863, 0.1734, 0.9199], ["O", 0.0923, 0.4392, 0.4536], ["Mg", 0.7476, 0.5706, 0.0307], ["Mg", 0.6063, 0.2175, 0.2925], ["Ga", 0.3032, 0.1602, 0.6675], ["O", 0.9545, 0.5432, 0.6984], ["O", 0.0505, 0.9191, 0.8538], ["O", 0.0003, 0.907, 0.5932], ["Ga", 0.0688, 0.0361, 0.525], ["O", 0.0985, 0.6647, 0.481], ["Ga", 0.6451, 0.6046, 0.2559], ["O", 0.7761, 0.1509, 0.2928], ["O", 0.9181, 0.311, 0.9864], ["Ga", 0.4327, 0.4447, 0.6942], ["O", 0.4429, 0.2097, 0.3656], ["O", 0.2708, 0.28, 0.5642], ["O", 0.8094, 0.2885, 0.7448], ["Ga", 0.6754, 0.4352, 0.5238], ["Ga", 0.7849, 0.2988, 0.9082], ["O", 0.6634, 0.0858, 0.6996], ["Ga", 0.9025, 0.396, 0.6776], ["Ga", 0.0809, 0.2249, 0.2874], ["O", 0.0481, 0.1834, 0.4606], ["O", 0.8909, 0.0682, 0.0608], ["O", 0.8938, 0.6566, 0.9948], ["O", 0.8674, 0.3921, 0.5187], ["Ga", 0.4348, 0.9324, 0.8452], ["O", 0.2893, 0.2379, 0.8075], ["O", 0.3335, 0.4796, 0.4234], ["Ga", 0.0594, 0.649, 0.2152], ["Ga", 0.7284, 0.0204, 0.4047], ["O", 0.6465, 0.0019, 0.082], ["O", 0.1591, 0.6969, 0.908], ["O", 0.2306, 0.2691, 0.3134], ["O", 0.8988, 0.739, 0.7717], ["Ga", 0.6387, 0.4896, 0.8033], ["Ga", 0.4766, 0.5605, 0.4361], ["O", 0.9384, 0.3168, 0.2946], ["O", 0.9398, 0.5965, 0.3151], ["O", 0.1048, 0.2528, 0.1244], ["O", 0.0249, 0.8019, 0.2478], ["O", 0.2986, 0.9895, 0.2818], ["Ga", 0.5341, 0.1201, 0.0524], ["O", 0.1151, 0.1494, 0.9161], ["O", 0.7803, 0.9109, 0.8746], ["Ga", 0.5575, 0.9971, 0.6083], ["O", 0.4613, 0.8558, 0.1411], ["Ga", 0.0768, 0.0618, 0.7896], ["O", 0.4558, 0.1235, 0.6689], ["O", 0.3761, 0.6207, 0.0376], ["Ga", 0.5703, 0.7252, 0.771], ["O", 0.6335, 0.6838, 0.1076], ["O", 0.1871, 0.8955, 0.1014], ["O", 0.0606, 0.3225, 0.6915], ["Mg", 0.2866, 0.1251, 0.9338], ["O", 0.1437, 0.9264, 0.4288], ["Ga", 0.1653, 0.8517, 0.9411], ["O", 0.4874, 0.8758, 0.7004], ["O", 0.6686, 0.9197, 0.5141], ["Ga", 0.1914, 0.5542, 0.411], ["O", 0.7073, 0.4358, 0.9333], ["Ga", 0.1089, 0.3107, 0.5407], ["O", 0.2158, 0.6134, 0.2612], ["O", 0.6455, 0.5649, 0.4283], ["O", 0.6884, 0.6549, 0.8668], ["O", 0.818, 0.9275, 0.3005], ["O", 0.6699, 0.7292, 0.6493], ["O", 0.0318, 0.5051, 0.1368], ["O", 0.2554, 0.7945, 0.6279], ["Ga", 0.1392, 0.4017, 0.0722], ["Ga", 0.5608, 0.1828, 0.7888], ["Ga", 0.4928, 0.7288, 0.045], ["Ga", 0.8053, 0.144, 0.6649], ["O", 0.838, 0.6907, 0.5083], ["Ga", 0.0024, 0.1806, 0.0216], ["O", 0.7536, 0.4981, 0.188], ["O", 0.6836, 0.7531, 0.3231], ["Mg", 0.871, 0.7632, 0.3453], ["O", 0.2871, 0.4768, 0.7468], ["O", 0.4998, 0.7967, 0.9018], ["Mg", 0.959, 0.556, 0.4855], ["Ga", 0.7557, 0.0314, 0.973], ["Ga", 0.9039, 0.4608, 0.2285], ["O", 0.2877, 0.9515, 0.8959], ["O", 0.7282, 0.4964, 0.6688], ["Ga", 0.663, 0.7418, 0.4866], ["O", 0.0379, 0.0666, 0.2524], ["O", 0.4805, 0.7171, 0.4888]]}, "run_times": ["r²SCAN and HSE06 on the channel's crystal in our DFT code (8 atoms): 26 s on 16 vCPUs (Intel Xeon).", "melt, quench and vibrations of the glass with PET-MAD, 6 runs (120 atoms): 1,311 to 3,586 s each on 4 vCPUs (AMD EPYC, Intel Xeon).", "r²SCAN relaxation of the glass in our DFT code, 6 runs (120 atoms): 123 to 498 s each on 16 vCPUs (AMD EPYC, Intel Xeon).", "levels of the glass in our DFT code, once with HSE06 and twice with dielectric-dependent PBE0, 6 runs (120 atoms): 364 to 600 s each on 16 vCPUs (AMD EPYC).", "melt and quench of the insulator on the channel with PET-MAD, 10 runs (236 atoms): 533 to 1,902 s each on 16 vCPUs (AMD EPYC, Intel Xeon).", "r²SCAN relaxation of the stack in our DFT code, 10 runs (236 atoms): 126 to 363 s each on 16 vCPUs (AMD EPYC, Intel Xeon)."]}